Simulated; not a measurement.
{"formula": "MgZnS2", "space_group": "P3m1", "property": "lattice thermal conductivity", "of": {"temperature_K": 600}, "method": {"name": "the phonons' Boltzmann equation with three-phonon, four-phonon and isotope scattering, and wave-like tunnelling between branches, on forces from r²SCAN", "program": "The DFT code, phono3py 4.13 and FourPhonon 1.3, with our own scripts for the force constants", "known_error": "In our test of r²SCAN near 300 K on 44 crystals that are bonded in three dimensions, it lay typically 13% above single crystals' measured values and 50% above polycrystals', and one in ten was off by a factor of 2."}, "notes": ["Mg and Zn are ordered here on sites with like surroundings, over which a real sample may mix them at random. The conductivity is the ordered model's. Scattering by disorder is left out, so the disordered alloy's may be several times lower, above all where it mixes unlike masses.", "The conductivity is a mean over directions, for the perfect lattice as it is at 0 K, whether or not that survives to this temperature.", "The force constants were fitted to the forces in 150 randomly displaced supercells, with Born charges found by perturbation theory with r²SCAN.", "The strongest bonds set the cubic forces' share, which says little of a loosely held atom.", "The carriers' medians are weighted by the heat that each mode carries, and that of the free path needn't be the product of the other two. These medians follow whichever modes still carry the heat, so more scattering can raise them.", "Branches are counted from the lowest at each wavevector.", "The phonons' mesh has 3,971 wavevectors, and a listed mode's share of the heat is that of all its equivalent wavevectors together. The modes nearest Γ also stand for the longer waves that the mesh misses, so their shares, and those of the lowest frequencies, depend on the mesh. The four-phonon rates are sampled at random, so the lifetime and share of a mode that is scattered mostly that way can be far off.", "Tunnelling between branches is in the conductivity, and is left out of the shares of the heat and of the medians.", "The grains' walls are taken to scatter every phonon. The values by axis within one grain include tunnelling.", "An element's sites are numbered in the order in which the structure lists them.", "Wavevectors q are in the reciprocal axes of the conventional cell.", "The remaining notes are on the crystal's structure and ground state.", "The gap in r²SCAN is typically 20 to 30% too narrow, by our tests."], "structure": {"cell": {"a": 3.91, "c": 6.384}, "sites": [["Mg", "1a", 0, 0, 0], ["Zn", "1b", "1/3", "2/3", 0.498], ["S", "1a", 0, 0, 0.6145], ["S", "1b", "1/3", "2/3", 0.132]], "relaxed_in": "r²SCAN", "starting_structure": "a calculated one from the Open Quantum Materials Database"}, "values": {"conductivity_W_per_m_K": 7.6, "conductivity_by_axis_W_per_m_K": {"a": 8.1, "b": 8.1, "c": 6.7}, "isotopically_pure_conductivity_W_per_m_K": 7.8, "conductivity_in_100_nm_grains_W_per_m_K": 4.7, "conductivity_by_axis_within_one_100_nm_grain_W_per_m_K": {"a": 5.2, "b": 5.2, "c": 3.6}, "frequency_below_which_heat_is_carried_in_100_nm_grains_cm-1": {"50%": 80, "90%": 151}, "percent_of_heat_by_the_lowest_three_branches_in_100_nm_grains": 67, "lattice_thermal_diffusivity_mm2_per_s": 4.0, "isochoric_heat_capacity_MJ_per_m3_K": 1.9, "heat_carriers": {"median_free_path_nm": 53, "median_speed_km_per_s": 2.7, "median_lifetime_ps": 17, "percent_of_heat_capacity_that_carries_half_the_heat": 1.2}, "frequency_below_which_heat_is_carried_cm-1": {"50%": 55, "90%": 135}, "percent_of_heat_by_frequency_cm-1": {"0 to 20": 11, "20 to 40": 27, "40 to 60": 17, "60 to 80": 13, "80 to 100": 9, "100 to 120": 8, "120 to 140": 7, "140 to 160": 4, "over 160": 5}, "percent_of_heat_by_branch": {"1": 28, "2": 29, "3": 21, "4": 9, "5": 9, "6": 2, "7 to 12": 2}, "modes_that_carry_the_most_heat": [{"branch": 3, "at": "q = (1/19, 0, 0)", "equivalent_wavevectors": 6, "frequency_cm-1": 31, "speed_km_per_s": 5.8, "lifetime_ps": 72, "percent_of_heat": 4.4}, {"branch": 2, "at": "q = (1/19, 0, 0)", "equivalent_wavevectors": 6, "frequency_cm-1": 15, "speed_km_per_s": 2.9, "lifetime_ps": 220, "percent_of_heat": 3.3}, {"branch": 1, "at": "q = (1/19, 0, 0)", "equivalent_wavevectors": 6, "frequency_cm-1": 14, "speed_km_per_s": 2.7, "lifetime_ps": 230, "percent_of_heat": 3.0}, {"branch": 3, "at": "q = (0, 1/19, 1/11)", "equivalent_wavevectors": 6, "frequency_cm-1": 39, "speed_km_per_s": 5.5, "lifetime_ps": 40, "percent_of_heat": 1.9}, {"branch": 3, "at": "q = (0, 0, 1/11)", "equivalent_wavevectors": 2, "frequency_cm-1": 30, "speed_km_per_s": 6.3, "lifetime_ps": 72, "percent_of_heat": 1.8}, {"branch": 2, "at": "q = (0, 1/19, 1/11)", "equivalent_wavevectors": 6, "frequency_cm-1": 23, "speed_km_per_s": 3.7, "lifetime_ps": 78, "percent_of_heat": 1.7}, {"branch": 2, "at": "q = (0, 0, 1/11)", "equivalent_wavevectors": 2, "frequency_cm-1": 13, "speed_km_per_s": 2.6, "lifetime_ps": 400, "percent_of_heat": 1.6}, {"branch": 1, "at": "q = (0, 0, 1/11)", "equivalent_wavevectors": 2, "frequency_cm-1": 13, "speed_km_per_s": 2.6, "lifetime_ps": 400, "percent_of_heat": 1.6}], "heat_capacity_weighted_anharmonic_linewidth_percent_of_frequency": 2.7, "cubic_forces_at_classical_thermal_displacements_percent_of_harmonic": 30, "four_phonon_percent_of_heat_carrying_phonons_scattering": 19, "tunnelling_percent_of_conductivity": 2}, "ground_state": {"method": "r²SCAN", "program": "dft", "energy_above_hull_meV_per_atom": 32, "magnetic_order": "none"}, "notes_on_the_results": {"notes": ["The conductivity would be 25% higher without four-phonon scattering, and 2% lower in the relaxation-time approximation.", "Our own correction for the longest sound waves, which phono3py's mesh samples poorly, gives 10% of the conductivity.", "By the fitted force constants, the lowest optical mode at Γ is 79 cm⁻¹, moving the atoms mostly perpendicular to c, with 43% of its kinetic energy on S (35% on S2), 29% on Zn and 28% on Mg; and the lowest mode of the waves that double the cell, at A, is 49 cm⁻¹, moving the atoms mostly perpendicular to c, with 66% of its kinetic energy on Zn and 31% on S (26% on S1). A mode can be low because its atoms are heavy, so these shares needn't show which atom is held most loosely.", "A separate calculation of its harmonic spectrum, by frozen waves, found no imaginary mode at its own wavevectors."]}, "run_times": {"this_property": ["Drawing of randomly displaced supercells: 1 s on 4 vCPUs (AMD EPYC).", "r²SCAN single point, 136 runs: from 8 s (16 atoms, 3×3×3 k-mesh) to 24 s (32 atoms, 12 k-points) on 4 vCPUs (AMD EPYC), summing to 34 min.", "r²SCAN single point, 18 runs: from 6 s (28 atoms, 18 k-points) to 16 s (32 atoms, 36 k-points) on 16 vCPUs (AMD EPYC), summing to 3.1 min.", "r²SCAN DFPT permittivity and Born charges with their ground state (4 atoms, 144 k-points, further k-points of its own for the field's response): 17 s on 4 vCPUs (AMD EPYC).", "phono3py and FourPhonon, phonon Boltzmann transport with three-phonon scattering and randomly sampled four-phonon processes, after a fit of force constants to given forces (4 atoms, 3,971 three-phonon q-points): 5.0 min on 16 vCPUs (AMD EPYC).", "Together these used 4.4 vCPU-hours."]}}